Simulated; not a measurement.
{"formula": "Na2Se3", "space_group": "Pnma", "property": "point defect", "of": {"defect": "Se vacancy", "site": ["Se", "4c", 0.2455, 0.25, 0.843]}, "method": {"name": "DD-RSH-CAM supercell at one k-point, with the atoms held where r²SCAN left them after a search in PBEsol, and corrected for its size", "program": "VASP 6.6.1, with our DFT code for the band gap and the permittivities, and pydefect 0.10.1 for the correction", "known_error": "Seven anion vacancies' levels were 0.2 eV from measured ones on average."}, "notes": ["Only the nearest neighbours are listed, so longer bonds may be left out."], "caution": "Some of these results are doubtful; see the notes after them.", "values": {"host_band_gap_eV": 1.8, "stable_charges": null, "transition_levels": [{"charges": "0/-2", "above_valence_band_eV": null, "below_conduction_band_eV": null}]}, "structure": {"cell": {"a": 14.012, "b": 8.409, "c": 4.204}, "sites": [["Na", "8d", 0.1216, 0.0265, 0.2003], ["Se", "4c", 0.0204, 0.25, 0.647], ["Se", "4c", 0.2455, 0.25, 0.843], ["Se", "4c", 0.3813, 0.25, 0.197]], "relaxed_in": "r²SCAN", "starting_structure": "a guess, made by putting other elements into another crystal's structure, and relaxing or resizing it with learned potentials"}, "ground_state": {"method": "r²SCAN", "program": "our DFT code", "energy_above_hull_meV_per_atom": 0, "magnetic_order": "none"}, "notes_on_the_results": {"notes": ["Charges from +2 to −2 were calculated, in a supercell of 80 atoms whose images lie 11.9 Å apart. There, at one mean-value k-point, away from Γ, VASP relaxed eleven defect structures with PBEsol, and then, with r²SCAN, the best at each charge that the defect held. A relaxation stops, often at its first step in the second functional, once it is predicted to gain under 4 meV more in the first or 8 meV in the second, and that gain is counted. One that runs out of steps may have up to 50 meV left. The size correction (after Kumagai and Oba) uses a static permittivity of 6.0 to 18.8 by axis. Of three sites it is on the one that is lowest at a charge of 0, by 0.08 and 0.38 eV in PBEsol. Its other charges were started only there, and on another site its levels may differ.", "VASP then ran DD-RSH-CAM on three of the defect's structures and on the perfect cell, with the atoms held. Those are the states that were stable in r²SCAN or might become so, and the hybrid hasn't tested any other charge. The valence-band top is the perfect cell's highest level, moved by r²SCAN's step from its k-point to the true top, and the gap of 1.8 eV is DD-RSH-CAM's by our DFT code. DD-RSH-CAM's share of exact exchange falls from 100% at short range to 15% at long range, which is the inverse of the crystal's electronic permittivity, and is half way between at 0.4 Å.", "The study in r²SCAN has these doubts. At a charge of −2, but for the move of the conduction-band bottom to HSE06's, electrons are bound hardly more deeply than in the perfect crystal, if at all, and may lie on the host. So that charge isn't counted. Whether a charge more negative than 0 is stable isn't known, since that turns on an energy that this method can't give. The hybrid ran only on its structures, so a level beside a charge of −2 isn't settled here either.", "As the Fermi level rises through the gap, the defect's charge seems to go from 0 to −2. (0/−2) isn't settled, and came out 1.41 eV above the valence-band top and 0.39 eV below the conduction-band bottom. It takes more than one electron at once (negative U), and there the charge −1 lies 0.22 eV higher. No positive state was found to be stable in the gap.", "Counting from the valence-band top, the study from r²SCAN's energies, in HSE06's gap of 1.4 eV, has (0/−2) at 0.97 eV. That puts (0/−2) 0.43 eV below HSE06's conduction-band bottom. Not all of that study's levels are settled.", "At a charge of 0, its nearest Se (at first 2.42 Å away) moves about 0.45 Å inwards. At a charge of −2, one Se atom nearby moves 1.6 Å, to lie between two empty sites, and then has 1 Se at 2.46 Å and 3 Na at 2.92 to 3.00 Å.", "The remaining notes are on the crystal's structure and ground state.", "Learned potentials relaxed some other structures of this formula and put them higher, and DFT didn't calculate them, so one may still be lower.", "At its size, the gap in r²SCAN is typically 20 to 40% too narrow, by our tests, and can be under half the real one."]}, "run_times": {"this_property": ["Our DFT code, r²SCAN DFPT permittivity and Born charges with their ground state (20 atoms, 48 k-points, further k-points of its own for the field's response): 1.9 min on 16 vCPUs (Intel Xeon).", "Our DFT code, RPA@r²SCAN dielectric matrix at one q-point with its ground state (20 atoms, 2 k-points, 2,067 empty bands, 150 eV screening cutoff): 2.8 min on 16 vCPUs (Intel Xeon).", "Our DFT code, DD-RSH-CAM single point (20 atoms, 32 k-points): 3.1 min on 32 vCPUs (Intel Xeon).", "Our DFT code, DD-RSH-CAM's screened stand-in single point with band energies (20 atoms, 32 k-points, bands at 2 k-points): 3.7 min on 32 vCPUs (Intel Xeon).", "Our DFT code, r²SCAN single point (20 atoms, 30 k-points): 29 s on 4 vCPUs (Intel Xeon).", "Our DFT code, HSE06 single point with band energies (20 atoms, 32 k-points, bands at 2 k-points): 2.7 min on 32 vCPUs (Intel Xeon).", "Our DFT code, r²SCAN single point with band energies (20 atoms, 42 k-points, bands at 4 k-points): 45 s on 4 vCPUs (Intel Xeon).", "Our DFT code, r²SCAN DFPT Γ-point phonons, permittivity and Born charges with their ground state (20 atoms, 48 k-points, further k-points of its own for the field's response): 3.3 min on 16 vCPUs (Intel Xeon).", "Our DFT code, r²SCAN DFPT Γ-point phonons with their ground state (20 atoms, 180 k-points): 4.6 min on 16 vCPUs (Intel Xeon).", "pydefect, finite-size charge corrections, 11 runs: 2 to 3 s each on 4 vCPUs (AMD EPYC), summing to 31 s.", "Its runs, timed or not, include those on the perfect crystal, and the semilocal search for the defect's structures."]}}